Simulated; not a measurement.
{"formula": "BiPtTeO6", "space_group": "P-31c", "property": "surface energy and work function", "of": {"face": "(1 0 -1 1)", "terminations": ["O, with BiO (out of BiO2) at 0.57 Å and Te at 0.92 Å beneath it as cut", "O (out of BiO2), with Te at 0.35 Å and O at 0.91 Å beneath it as cut"]}, "method": {"name": "r²SCAN on a slab", "program": "dft"}, "notes": ["The cut isn't flat, but goes round some atoms.", "The cut breaks 6.8 Bi–O (2.40 Å), 5.1 Te–O (2.01 Å) and 1.7 Pt–O (2.05 Å) bonds per nm², for the two new faces together.", "The slab's two sides differ, so its energy and stress are their means, and any pair of numbers is in the order of the terminations.", "The slab is bare and stoichiometric. A learned potential (PET-OMat) chose its cut and starting positions, from which r²SCAN relaxed it, with its middle held.", "The values leave out spin–orbit coupling."], "caution": "Some of these results are doubtful; see the notes after them.", "structure": {"cell": {"a": 5.342, "c": 10.027}, "sites": [["Bi", "2b", 0, 0, 0], ["Pt", "2c", "1/3", "2/3", 0.25], ["Te", "2d", "2/3", "1/3", 0.25], ["O", "12i", -0.0051, 0.359, 0.1414]], "relaxed_in": "r²SCAN", "starting_structure": "a calculated one from the Alexandria database", "slab": {"atoms": 54, "thickness_A": 12.6, "surface_cell": {"a": 5.34, "b": 11.36, "gamma": 76.4}}}, "values": {"mean_surface_energy_J_per_m2": null, "work_function_eV": null}, "ground_state": {"method": "r²SCAN", "program": "dft", "energy_above_hull_meV_per_atom": 106, "magnetic_order": "none"}, "notes_on_the_results": {"notes": ["More than 3.5 Å below the face, neighbouring atoms move 0.7 Å against each other as the slab relaxes, so it may no longer be a piece of this crystal. So its figures are unreliable, and none is given as a value.", "The remaining notes are on the crystal's structure and ground state.", "Spin–orbit coupling takes the ground state's density of states at the Fermi level from 0.20 to 0.28 per eV per atom."], "on_the_method": {"known_error": "None applies, since it gives no value."}}, "run_times": {"this_property": ["The learned potential PET-OMat, first guess at the structure, which DFT may not use (18 atoms): 8 s on 4 vCPUs (AMD EPYC).", "The learned potential PET-OMat, screening and relaxations of candidate slabs, 4 runs (at most 112 atoms): from 1.7 min (1 face) to 6.6 min (13 faces) on 16 vCPUs, summing to 15 min.", "r²SCAN relaxation in a fixed cell, 4 runs (cell with vacuum): from 59 s (54 atoms, 28 k-points, 7 steps) to 15 min (72 atoms, 21 k-points, 12 steps) on 16 vCPUs, summing to 23 min.", "r²SCAN single point, 7 runs: from 46 s (18 atoms, 1,056 k-points) to 5.5 min (54 atoms, 55 k-points, cell with vacuum) on 16 vCPUs, summing to 17 min.", "Together these used 15 vCPU-hours.", "These runs were for 4 cuts of its faces together."]}}